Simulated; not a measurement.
{"formula": "BaPbF6", "space_group": "R-3", "property": "Seebeck coefficient against doping and temperature", "of": {"carriers": "electrons"}, "method": {"name": "Boltzmann equation at a constant relaxation time, on HSE06's bands with spin–orbit coupling, as our own script fitted them to its levels and r²SCAN's", "program": "The DFT code and BoltzTraP2 26.3.1", "known_error": "In our only tests with gaps over 1 eV in r²SCAN, on three oxides and TiCoSb, whose gaps reach 2.2 eV, it fell short of all 14 measured coefficients, typically by a third."}, "notes": ["BoltzTraP2 interpolated the bands from 245 k-points that symmetry leaves distinct, and misses further points near the edges by about 3 meV.", "Each mass is that of one parabolic band with as many electrons and the same conductivity or Seebeck coefficient.", "The values without an axis are for grains of all orientations side by side.", "While one sign of carrier conducts, the coefficient depends on how the relaxation time changes with energy, and not on its length. The second set of values has scattering in proportion to the density of states, which in doped crystals missed measurements by more, nearly always falling short, and sometimes had the wrong sign.", "The highest power factor is sought among the dopings of 10¹⁷ to 10²¹ per cm³ that give the coefficient the carriers' own sign, and leave the Fermi level within 0.5 eV of the gap.", "Doping only moves the Fermi level in the static crystal's bands, which is crude at 10²¹ per cm³. Phonon drag and polarons are left out, and whether the crystal can be so doped or so heated isn't calculated.", "The remaining notes are on the crystal's structure and ground state.", "The gap of a halide in r²SCAN is typically 25 to 35% too narrow, by our tests."], "caution": "Some of these results are doubtful; see the notes after them.", "structure": {"cell": {"a": 7.449, "c": 7.517}, "sites": [["Ba", "3a", 0, 0, 0], ["Pb", "3b", 0, 0, 0.5], ["F", "18f", 0.059, 0.2379, 0.6768]], "relaxed_in": "r²SCAN", "starting_structure": "a calculated one from the Materials Cloud three-dimensional crystals database, as copied in the data set Massive Atomic Diversity"}, "values": {"net_doping_per_cm3": [1e+18, 1e+19, 1e+20, 1e+21], "seebeck_coefficient_microvolt_per_K": {"300 K": [-462, -267, -102, -25], "600 K": [-554, -357, -172, -49], "900 K": [-608, -411, -220, -71]}, "seebeck_coefficient_with_scattering_by_density_of_states_microvolt_per_K": {"300 K": [-408, -218, -66, -1], "600 K": [-498, -302, -122, -5], "900 K": [-549, -352, -162, -14]}, "seebeck_coefficient_by_axis_microvolt_per_K": {"a": {"300 K": [-461, -267, -102, -25], "600 K": [-553, -356, -172, -48], "900 K": [-607, -410, -219, -70]}, "c": {"300 K": [-462, -268, -103, -26], "600 K": [-554, -358, -173, -51], "900 K": [-610, -412, -222, -73]}}, "conductivity_over_relaxation_time_1e18_per_ohm_m_s": {"300 K": [0.035, 0.34, 3.2, 23], "600 K": [0.032, 0.32, 3.0, 22], "900 K": [0.029, 0.29, 2.8, 20]}, "conductivity_over_relaxation_time_by_axis_1e18_per_ohm_m_s": {"a": {"300 K": [0.033, 0.33, 3.1, 22], "600 K": [0.031, 0.31, 2.9, 21], "900 K": [0.028, 0.28, 2.7, 19]}, "c": {"300 K": [0.037, 0.37, 3.5, 25], "600 K": [0.034, 0.34, 3.3, 24], "900 K": [0.031, 0.31, 3.0, 22]}}, "fermi_level_above_the_conduction_band_bottom_eV": {"300 K": [-0.07, -0.01, 0.09, 0.38], "600 K": [-0.21, -0.08, 0.06, 0.37], "900 K": [-0.36, -0.18, 0.02, 0.34]}, "conductivity_mass_in_electron_masses": {"300 K": [0.82, 0.82, 0.87, 1.2], "600 K": [0.88, 0.89, 0.92, 1.3], "900 K": [0.97, 0.97, 1.0, 1.4]}, "seebeck_mass_in_electron_masses": {"300 K": [0.78, 0.78, 0.8, 0.83], "600 K": [0.8, 0.8, 0.81, 0.83], "900 K": [0.81, 0.81, 0.82, 0.82]}, "highest_power_factor_over_relaxation_time_1e10_W_per_m_K2_s": {"300 K": 3.5, "600 K": 9.3, "900 K": 15}, "doping_at_that_power_factor_per_cm3": {"300 K": 6e+19, "600 K": 2e+20, "900 K": 3e+20}, "seebeck_coefficient_at_that_power_factor_microvolt_per_K": {"300 K": -137, "600 K": -140, "900 K": -152}, "gap_of_these_bands_eV": 5.37}, "ground_state": {"method": "r²SCAN", "program": "dft", "energy_above_hull_meV_per_atom": 0, "magnetic_order": "none"}, "notes_on_the_results": {"notes": ["The bands are r²SCAN's, corrected by a fit to HSE06's own levels at 71 k-points. Near the edges the fit misses a point that is left out of it by about 19 meV, on average.", "The bands have a gap of 5.37 eV, against a gap of 4.06 eV in r²SCAN with spin–orbit coupling.", "Within 0.3 eV of their bottom, the conduction bands have minima at Γ (one valley). Near the valence band's top the fit misses one of HSE06's own levels by 80 meV."]}, "run_times": {"this_property": ["r²SCAN+SOC single point with band energies, 4 runs (8 atoms, 81 k-points): from 9 s (bands at 31 k-points) to 17 s (bands at 98 k-points) on 16 vCPUs (Intel Xeon), summing to 49 s.", "r²SCAN+SOC single point with band energies, 2 runs (8 atoms, 81 k-points): 17 s (bands at 3 k-points) and 19 s (bands at 12 k-points) on 4 vCPUs (Intel Xeon).", "Gaussian-process model of a hybrid's correction to the bands, 4 runs: 1 to 3 s each on 4 vCPUs (AMD EPYC), summing to 9 s.", "HSE06+SOC single point with band energies, 3 runs (8 atoms, 54 k-points, light settings): from 46 s (bands at 23 k-points) to 1.7 min (bands at 18 k-points) on 16 vCPUs, summing to 3.8 min.", "BoltzTraP2, band interpolation and Boltzmann transport (8 atoms, 12 bands, 245 irreducible k-points): 6 s on 4 vCPUs (AMD EPYC).", "BoltzTraP2, band interpolation and search for valleys (8 atoms, 12 bands, 245 irreducible k-points): 3 s on 4 vCPUs (AMD EPYC).", "Together these used 78 vCPU-minutes."]}}